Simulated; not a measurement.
{"formula": "BaNi2AsP", "space_group": "I4mm", "property": "electric field gradients and quadrupole couplings", "method": {"name": "r²SCAN", "program": "our DFT code", "known_error": "In our tests on 74 crystals, 83 quadrupole couplings of various elements lay typically 10% from the measured ones, and within 25% four times in five, though small ones can be far off."}, "notes": ["The gradients are for atoms at rest. Vzz is the tensor's principal value of largest size. A coupling is the size of eQVzz/h, for the isotope's tabulated quadrupole moment Q (Stone, IAEA, INDC(NDS)-0833, 2021).", "The gradient at Ni is less sure than the known error says. In our repeats of gradients over 0.3 × 10²¹ V/m² that passed our other checks, our DFT code's and VASP's sizes differed by over a quarter at 17 of 48 sites of Ni and 12 of 44 of Ir, against 4% of all others."], "caution": "Some of these results are doubtful; see the notes after them.", "values": {"sites": {"Ba": {"Vzz_1e21_V_per_m2": -6.03, "asymmetry": 0.0, "isotope": "137Ba", "quadrupole_coupling_size_MHz": 34.4, "highest_NQR_line_MHz": 17.2}, "Ni": {"Vzz_1e21_V_per_m2": 1.2, "asymmetry": 0.01, "isotope": "61Ni", "quadrupole_coupling_size_MHz": 4.69, "highest_NQR_line_MHz": 2.34}, "As": {"Vzz_1e21_V_per_m2": 2.5, "asymmetry": 0.0, "Vzz_axis": "along c", "isotope": "75As", "quadrupole_coupling_size_MHz": 18.8, "highest_NQR_line_MHz": 9.41}, "P": {"Vzz_1e21_V_per_m2": 1.36, "asymmetry": 0.0}}}, "structure": {"cell": {"a": 3.983, "c": 12.095}, "sites": [["Ba", "2a", 0, 0, 0], ["Ni", "4b", 0, 0.5, 0.2409], ["As", "2a", 0, 0, 0.3423], ["P", "2a", 0, 0, 0.6578]], "relaxed_in": "r²SCAN", "starting_structure": "a calculated one from the Open Quantum Materials Database"}, "ground_state": {"method": "r²SCAN", "program": "our DFT code", "energy_above_hull_meV_per_atom": 66, "magnetic_order": "none"}, "notes_on_the_results": {"notes": ["By Löwdin's projections, As's p orbital along the axis of Vzz holds 1.25 electrons, and the two across it 1.29 each on average. These counts move charge from anions to cations, so they compare only between sites with like neighbours, and to about 0.03 electron. In our tests an imbalance of under 0.2 electron followed the gradient poorly.", "At Ba, Ni and P, a coarser mesh of k-points may change the gradient by up to a quarter, or by 0.04 × 10²¹ V/m² where it is small."]}, "run_times": {"this_property": ["Our DFT code, r²SCAN single point with electric field gradients, 2 runs (5 atoms): 31 s (1,944 k-points) and 50 s (3,969 k-points) on 4 vCPUs (AMD EPYC).", "Our DFT code, r²SCAN single point (5 atoms, 972 k-points): 27 s on 4 vCPUs (Intel Xeon).", "Together these used 7.2 vCPU-minutes."]}}